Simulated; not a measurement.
{"series": "Ions by the loss of X from RuX4, in the gas", "what_changes": "the ligand X", "about": "These values are gathered from the members' own records, and the series may have further members that aren't given here. A pair of members is compared in the methods that have both. The methods disagree on it if two put it in opposite orders, each by more than any stated margin, and it's otherwise too close to tell if one is within that margin. Signs are counted likewise. A percentage is null where the mean size is within the margin. Agreement between methods doesn't show that they're right.", "quantities": [{"quantity": "the threshold at 0 K of dissociative attachment, with the electron on what is lost, in eV", "methods_and_checks": ["A threshold is the least energy that an electron has to bring for the parts at rest, with no barrier or resonance calculated, and a negative one means that the step gives out energy. Single points in PySCF, in a triple-zeta basis with diffuse functions (quadruple zeta for CCSD(T)), on ωB97X-D3(BJ) structures, with a shared spin–orbit shift and, unless the value is vertical, zero-point energy. A member may never have been made. Each ion has the lowest form that any start reached. Other isomers weren't searched for, and may lie lower. Thresholds of attachment aren't checked against measurements."], "members": [{"member": "e⁻ + RuH4 → RuH3 + H⁻ (X = H)", "ωB97M-V": 2.09, "PBE0-D3(BJ)": 2.2, "r²SCAN-D4": 2.2, "B2GP-PLYP-D3(BJ)": 2.43, "CCSD(T)": 2.26}, {"member": "e⁻ + RuMe4 → RuMe3 + CH3⁻ (X = Me)", "ωB97M-V": 2.51, "PBE0-D3(BJ)": 2.66, "r²SCAN-D4": 2.74, "B2GP-PLYP-D3(BJ)": 2.76, "CCSD(T)": 2.63}, {"member": "e⁻ + RuF4 → RuF3 + F⁻ (X = F)", "ωB97M-V": -0.06, "PBE0-D3(BJ)": 0.24, "r²SCAN-D4": 0.68, "B2GP-PLYP-D3(BJ)": 0.09, "CCSD(T)": 0.16}, {"member": "e⁻ + RuCl4 → RuCl3 + Cl⁻ (X = Cl)", "note": "The methods disagree on the spin of RuCl4: the quintet is lower in r²SCAN-D4, by up to 0.03 eV. The relaxed RuCl4 is taken as the singlet in every method.", "ωB97M-V": -1.19, "PBE0-D3(BJ)": -1.08, "r²SCAN-D4": -0.96, "B2GP-PLYP-D3(BJ)": -0.89, "CCSD(T)": -1.13}, {"member": "e⁻ + RuBr4 → RuBr3 + Br⁻ (X = Br)", "ωB97M-V": -1.35, "PBE0-D3(BJ)": -1.21, "r²SCAN-D4": -1.09, "B2GP-PLYP-D3(BJ)": -0.8, "CCSD(T)": -1.23}, {"member": "e⁻ + RuI4 → RuI3 + I⁻ (X = I)", "note": "The double hybrid lies 0.64 eV outside the other functionals' range for this value. Either side may be wrong, as where one determinant describes a species badly.", "ωB97M-V": -1.44, "PBE0-D3(BJ)": -1.22, "r²SCAN-D4": -1.15, "B2GP-PLYP-D3(BJ)": -0.51, "CCSD(T)": -1.21}, {"member": "e⁻ + Ru(OH)4 → Ru(OH)3 + OH⁻ (X = OH, hydroxo)", "ωB97M-V": 1.09, "PBE0-D3(BJ)": 1.2, "r²SCAN-D4": 1.38, "B2GP-PLYP-D3(BJ)": 1.18, "CCSD(T)": 1.15}], "agreement": {"margin": 0.05, "all methods": {"on_each_member's_sign": {"agree": 6, "disagree": 1}, "on_each_pair's_order": {"agree": 18, "disagree": 3}}, "PBE0-D3(BJ) against ωB97M-V": {"on_each_member's_sign": {"agree": 6, "disagree": 1}, "on_each_pair's_order": {"agree": 20, "disagree": 0, "too_close_to_tell": 1}, "mean_difference": 0.163, "mean_absolute_difference_as_percent_of_the_mean_size": 11.7, "mean_absolute_difference_in_changes_between_members_as_percent_of_their_mean_size": 4.0}, "r²SCAN-D4 against ωB97M-V": {"on_each_member's_sign": {"agree": 6, "disagree": 1}, "on_each_pair's_order": {"agree": 21, "disagree": 0}, "mean_difference": 0.307, "mean_absolute_difference_as_percent_of_the_mean_size": 22.1, "mean_absolute_difference_in_changes_between_members_as_percent_of_their_mean_size": 9.9}, "B2GP-PLYP-D3(BJ) against ωB97M-V": {"on_each_member's_sign": {"agree": 6, "disagree": 1}, "on_each_pair's_order": {"agree": 18, "disagree": 3}, "mean_difference": 0.373, "mean_absolute_difference_as_percent_of_the_mean_size": 26.8, "mean_absolute_difference_in_changes_between_members_as_percent_of_their_mean_size": 16.2}, "CCSD(T) against ωB97M-V": {"on_each_member's_sign": {"agree": 6, "disagree": 1}, "on_each_pair's_order": {"agree": 20, "disagree": 0, "too_close_to_tell": 1}, "mean_difference": 0.14, "mean_absolute_difference_as_percent_of_the_mean_size": 10.1, "mean_absolute_difference_in_changes_between_members_as_percent_of_their_mean_size": 4.2}}}, {"quantity": "the threshold at 0 K of dissociative ionisation, in eV", "methods_and_checks": ["A threshold is the least energy that an electron has to bring for the parts at rest, with no barrier or resonance calculated, and a negative one means that the step gives out energy. Single points in PySCF, in a triple-zeta basis with diffuse functions (quadruple zeta for CCSD(T)), on ωB97X-D3(BJ) structures, with a shared spin–orbit shift and, unless the value is vertical, zero-point energy. A member may never have been made. Each ion has the lowest form that any start reached. Other isomers weren't searched for, and may lie lower. The check that follows covers only the members that are marked as within it. On 16 measured thresholds of dissociative ionisation (of halomethanes, three hydrides and three carbonyls), ωB97M-V is off by a mean of 0.25 eV (2.1%), which passes the limit of 3% that was set beforehand, as do its trends."], "members": [{"member": "e⁻ + RuH4 → RuH3⁺ (rearranged) + H + 2 e⁻ (X = H)", "note": "RuH3⁺ has 1 new H–H contact at a bonding distance (0.88 Å). So this value isn't comparable with an intact ion's.", "ωB97M-V": 10.52, "PBE0-D3(BJ)": 10.52, "r²SCAN-D4": 10.86, "B2GP-PLYP-D3(BJ)": 10.67, "CCSD(T)": 10.78}, {"member": "e⁻ + RuMe4 → RuMe3⁺ + CH3 + 2 e⁻ (X = Me)", "ωB97M-V": 9.97, "PBE0-D3(BJ)": 9.85, "r²SCAN-D4": 9.8, "B2GP-PLYP-D3(BJ)": 10.03, "CCSD(T)": 10.05}, {"member": "e⁻ + RuF4 → RuF3⁺ + F + 2 e⁻ (X = F)", "note": "The methods disagree on the spin of RuF3⁺: the quintet is lower in PBE0-D3(BJ) and r²SCAN-D4, by up to 0.10 eV. The relaxed RuF3⁺ is taken as the triplet in every method.", "ωB97M-V": 13.99, "PBE0-D3(BJ)": 14.06, "r²SCAN-D4": 14.31, "B2GP-PLYP-D3(BJ)": 14.03, "CCSD(T)": 14.19}, {"member": "e⁻ + RuCl4 → RuCl3⁺ + Cl + 2 e⁻ (X = Cl)", "note": "The methods disagree on the spin of RuCl4: the quintet is lower in r²SCAN-D4, by up to 0.03 eV. The relaxed RuCl4 is taken as the singlet in every method.", "ωB97M-V": 12.09, "PBE0-D3(BJ)": 11.92, "r²SCAN-D4": 11.86, "B2GP-PLYP-D3(BJ)": 11.91, "CCSD(T)": 11.91}, {"member": "e⁻ + RuBr4 → RuBr3⁺ + Br + 2 e⁻ (X = Br)", "note": "The methods disagree on the spin of RuBr3⁺: the quintet is lower in PBE0-D3(BJ), by up to 0.02 eV. The relaxed RuBr3⁺ is taken as the triplet in every method.", "ωB97M-V": 11.18, "PBE0-D3(BJ)": 11.12, "r²SCAN-D4": 11.09, "B2GP-PLYP-D3(BJ)": 11.26, "CCSD(T)": 11.13}, {"member": "e⁻ + RuI4 → RuI3⁺ + I + 2 e⁻ (X = I)", "note": "The methods disagree on the spin of RuI3⁺: the triplet is lower in ωB97M-V, by up to 0.07 eV. The relaxed RuI3⁺ is taken as the quintet in every method. The spin–orbit shift, which is only rough for a transition metal's ions, is 0.42 eV for this value.", "ωB97M-V": 10.19, "PBE0-D3(BJ)": 10.09, "r²SCAN-D4": 10.04, "B2GP-PLYP-D3(BJ)": 10.5, "CCSD(T)": 10.14}, {"member": "e⁻ + Ru(OH)4 → Ru(OH)3⁺ + OH + 2 e⁻ (X = OH, hydroxo)", "ωB97M-V": 11.4, "PBE0-D3(BJ)": 11.17, "r²SCAN-D4": 11.14, "B2GP-PLYP-D3(BJ)": 11.31, "CCSD(T)": 11.43}], "agreement": {"margin": 0.05, "all methods": {"on_each_member's_sign": {"agree": 7, "disagree": 0}, "on_each_pair's_order": {"agree": 20, "disagree": 0, "too_close_to_tell": 1}}, "PBE0-D3(BJ) against ωB97M-V": {"on_each_member's_sign": {"agree": 7, "disagree": 0}, "on_each_pair's_order": {"agree": 20, "disagree": 0, "too_close_to_tell": 1}, "mean_difference": -0.0871, "mean_absolute_difference_as_percent_of_the_mean_size": 0.9, "mean_absolute_difference_in_changes_between_members_as_percent_of_their_mean_size": 7.8}, "r²SCAN-D4 against ωB97M-V": {"on_each_member's_sign": {"agree": 7, "disagree": 0}, "on_each_pair's_order": {"agree": 20, "disagree": 0, "too_close_to_tell": 1}, "mean_difference": -0.0343, "mean_absolute_difference_as_percent_of_the_mean_size": 2.0, "mean_absolute_difference_in_changes_between_members_as_percent_of_their_mean_size": 17.8}, "B2GP-PLYP-D3(BJ) against ωB97M-V": {"on_each_member's_sign": {"agree": 7, "disagree": 0}, "on_each_pair's_order": {"agree": 20, "disagree": 0, "too_close_to_tell": 1}, "mean_difference": 0.0529, "mean_absolute_difference_as_percent_of_the_mean_size": 1.1, "mean_absolute_difference_in_changes_between_members_as_percent_of_their_mean_size": 11.9}, "CCSD(T) against ωB97M-V": {"on_each_member's_sign": {"agree": 7, "disagree": 0}, "on_each_pair's_order": {"agree": 21, "disagree": 0}, "mean_difference": 0.0414, "mean_absolute_difference_as_percent_of_the_mean_size": 1.1, "mean_absolute_difference_in_changes_between_members_as_percent_of_their_mean_size": 11.6}}}, {"quantity": "the threshold at 0 K of dissociative attachment, with the electron on what remains, in eV", "methods_and_checks": ["A threshold is the least energy that an electron has to bring for the parts at rest, with no barrier or resonance calculated, and a negative one means that the step gives out energy. Single points in PySCF, in a triple-zeta basis with diffuse functions (quadruple zeta for CCSD(T)), on ωB97X-D3(BJ) structures, with a shared spin–orbit shift and, unless the value is vertical, zero-point energy. A member may never have been made. Each ion has the lowest form that any start reached. Other isomers weren't searched for, and may lie lower. Thresholds of attachment aren't checked against measurements."], "members": [{"member": "e⁻ + RuH4 → RuH3⁻ + H (X = H)", "note": "The triplet of RuH3⁻ lies too close to its singlet to be sure of its spin.", "ωB97M-V": 1.82, "PBE0-D3(BJ)": 1.85, "r²SCAN-D4": 1.88, "B2GP-PLYP-D3(BJ)": 1.94, "CCSD(T)": 1.89}, {"member": "e⁻ + RuMe4 → RuMe3⁻ + CH3 (X = Me)", "ωB97M-V": 1.68, "PBE0-D3(BJ)": 1.83, "r²SCAN-D4": 1.8, "B2GP-PLYP-D3(BJ)": 1.81, "CCSD(T)": 1.67}, {"member": "e⁻ + RuF4 → RuF3⁻ + F (X = F)", "ωB97M-V": 0.29, "PBE0-D3(BJ)": 0.67, "r²SCAN-D4": 1.3, "B2GP-PLYP-D3(BJ)": 0.43, "CCSD(T)": 0.39}, {"member": "e⁻ + RuCl4 → RuCl3⁻ + Cl (X = Cl)", "note": "The methods disagree on the spin of RuCl4: the quintet is lower in r²SCAN-D4, by up to 0.03 eV. The relaxed RuCl4 is taken as the singlet in every method. CCSD(T) is unsure, since its triples move it by 0.84 eV for this value.", "ωB97M-V": -1.47, "PBE0-D3(BJ)": -1.15, "r²SCAN-D4": -0.76, "B2GP-PLYP-D3(BJ)": -1.04, "CCSD(T)": -1.42}, {"member": "e⁻ + RuBr4 → RuBr3⁻ + Br (X = Br)", "note": "CCSD(T) is unsure, since its triples move it by 0.88 eV for this value.", "ωB97M-V": -2.07, "PBE0-D3(BJ)": -1.6, "r²SCAN-D4": -1.21, "B2GP-PLYP-D3(BJ)": -1.23, "CCSD(T)": -1.82}, {"member": "e⁻ + RuI4 → RuI3⁻ + I (X = I)", "note": "ωB97M-V is 0.47 eV from CCSD(T) for this value, so the main value is unsure. CCSD(T) is unsure, since its triples move it by 0.92 eV for this value.", "ωB97M-V": -2.49, "PBE0-D3(BJ)": -1.9, "r²SCAN-D4": -1.59, "B2GP-PLYP-D3(BJ)": -1.16, "CCSD(T)": -2.03}, {"member": "e⁻ + Ru(OH)4 → Ru(OH)3⁻ + OH (X = OH, hydroxo)", "note": "The triplet of Ru(OH)3⁻ lies too close to its singlet to be sure of its spin.", "ωB97M-V": 1.43, "PBE0-D3(BJ)": 1.52, "r²SCAN-D4": 1.76, "B2GP-PLYP-D3(BJ)": 1.48, "CCSD(T)": 1.38}], "agreement": {"margin": 0.05, "all methods": {"on_each_member's_sign": {"agree": 7, "disagree": 0}, "on_each_pair's_order": {"agree": 18, "disagree": 1, "too_close_to_tell": 2}}, "PBE0-D3(BJ) against ωB97M-V": {"on_each_member's_sign": {"agree": 7, "disagree": 0}, "on_each_pair's_order": {"agree": 20, "disagree": 0, "too_close_to_tell": 1}, "mean_difference": 0.29, "mean_absolute_difference_as_percent_of_the_mean_size": 18.0, "mean_absolute_difference_in_changes_between_members_as_percent_of_their_mean_size": 11.4}, "r²SCAN-D4 against ωB97M-V": {"on_each_member's_sign": {"agree": 7, "disagree": 0}, "on_each_pair's_order": {"agree": 20, "disagree": 0, "too_close_to_tell": 1}, "mean_difference": 0.57, "mean_absolute_difference_as_percent_of_the_mean_size": 35.5, "mean_absolute_difference_in_changes_between_members_as_percent_of_their_mean_size": 21.2}, "B2GP-PLYP-D3(BJ) against ωB97M-V": {"on_each_member's_sign": {"agree": 7, "disagree": 0}, "on_each_pair's_order": {"agree": 20, "disagree": 1}, "mean_difference": 0.434, "mean_absolute_difference_as_percent_of_the_mean_size": 27.0, "mean_absolute_difference_in_changes_between_members_as_percent_of_their_mean_size": 23.9}, "CCSD(T) against ωB97M-V": {"on_each_member's_sign": {"agree": 7, "disagree": 0}, "on_each_pair's_order": {"agree": 21, "disagree": 0}, "mean_difference": 0.124, "mean_absolute_difference_as_percent_of_the_mean_size": 8.8, "mean_absolute_difference_in_changes_between_members_as_percent_of_their_mean_size": 9.0}}}]}